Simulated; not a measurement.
{"formula": "LiAl3", "space_group": "Pm-3m", "property": "relaxed structure and ground state", "method": {"name": "rVV10", "program": "VASP 6.6.1", "in_general": "The crystal is relaxed with density functional theory in VASP, a plane-wave PAW code, using rVV10, a nonlocal van der Waals functional, with spin. DFT starts from a learned potential's guess (PET-MAD or PET-OMat) where that lies near the starting structure, and from the starting structure too where the guess goes far. A few collinear magnetic orders are tried wherever a moment survives, and the relaxation keeps the starting symmetry unless such an order lowers it. All this is at 0 K, for perfectly ordered crystals, without zero-point energy, spin–orbit coupling or a Hubbard U. VASP gives the energies, forces and stresses, and our own optimiser moves the atoms and the cell, with the stress corrected for the finite cutoff."}, "values": {"volume_Å3_per_atom": 16.2, "density_g_per_cm3": 2.25, "formation_energy_eV_per_atom": -0.098, "band_gap_eV": 0.0, "magnetic_order": "none"}, "structure": {"cell": {"a": 4.017}, "sites": [["Li", "1a", 0, 0, 0], ["Al", "3c", 0, 0.5, 0.5]], "relaxed_in": "rVV10", "starting_structure": "a calculated one from the Materials Project", "before_relaxation": {"space_group": "Pm-3m", "cell": {"a": 3.996}, "sites": [["Li", "1a", 0, 0, 0], ["Al", "3c", 0, 0.5, 0.5]]}}, "notes_on_the_results": {"notes": ["Relaxed LiAl₃: space group Pm-3m, 4 atoms in the primitive cell, 16.20 Å³ per atom, 2.25 g/cm³", "Neighbours: Li has 12 Al at 2.84 Å [cuboctahedron]. Al has 4 Li at 2.84 Å and 8 Al at 2.84 Å [cuboctahedron].", "Formation energy: −0.098 eV per atom, from bcc Li (space group Im-3m) and fcc Al (space group Fm-3m).", "Magnetism: no moments survive from a start with parallel spins.", "Band gap (rVV10): none, so it is a metal. The density of states at the Fermi level, averaged over about 0.1 eV, is 0.33 per eV per atom."]}, "run_times": {"this_calculation": ["VASP, rVV10 single point (4 atoms, 5×5×5 k-mesh, spin-polarised, light settings): 9 s on 16 vCPUs (AMD EPYC).", "The learned potential PET-OMat, finite-difference Hessian to precondition DFT's relaxation, 2 runs (4 atoms): 10 to 14 s each on 4 vCPUs (AMD EPYC).", "VASP, rVV10 relaxation, 2 runs (4 atoms, 3 steps): 15 s (500 k-points) and 34 s (13×13×13 k-mesh) on 16 vCPUs (AMD EPYC).", "VASP, rVV10 single point with band energies (4 atoms, 686 k-points, bands at 100 k-points): 22 s on 16 vCPUs (Intel Xeon).", "Together these used 23 vCPU-minutes."]}}